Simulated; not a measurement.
{"formula": "Cu3S2Cl2", "space_group": "P2/m", "property": "electric field gradients and quadrupole couplings", "method": {"name": "r²SCAN", "program": "dft", "known_error": "In our tests on 74 crystals, none a known magnet or with a U, 83 quadrupole couplings lay typically 10% from the measured ones, but small ones can be far off, and in four salts with nearly degenerate d orbitals Fe's Mössbauer splittings were mostly 1.6 to 3 times too large."}, "notes": ["The gradients are for atoms at rest. Vzz is the tensor's principal value of largest size. A coupling is the size of eQVzz/h, for the isotope's tabulated quadrupole moment Q (Stone, IAEA, INDC(NDS)-0833, 2021). A site's number counts its element's sites in the structure's order.", "The gradients are those of the magnetic state, whose order, uneven filling of the orbitals or slight distortion can give a site a gradient or an asymmetry that the structure's symmetry forbids. Where it makes a site's atoms differ, the largest is given. An NQR line leaves out the hyperfine field of that order, which would split it.", "The remaining notes are on the crystal's structure and ground state.", "r²SCAN binds monovalent Cu in halides too weakly against divalent Cu and the metal, by 0.3 to 0.5 eV for each Cu atom in our tests against measurement. So it makes the real CuCl, CuBr and CuI unstable, and halides with less Cu too stable."], "caution": "Some of these results are doubtful; see the notes after them.", "structure": {"cell": {"a": 5.724, "b": 3.704, "c": 6.303, "beta": 108.08}, "sites": [["Cu", "1a", 0, 0, 0], ["Cu", "2n", 0.3603, 0.5, 0.6812], ["S", "2m", 0.3347, 0, 0.868], ["Cl", "2n", 0.2011, 0.5, 0.2993]], "relaxed_in": "r²SCAN", "starting_structure": "a calculated one from the Alexandria database"}, "values": {"sites": {"Cu1": {"Vzz_1e21_V_per_m2": 0.31, "asymmetry": 0.73, "Vzz_axis": "at 22° to its shortest bond (to S)", "isotope": "63Cu", "quadrupole_coupling_size_MHz": 1.65, "highest_NQR_line_MHz": 0.895}, "Cu2": {"Vzz_1e21_V_per_m2": 1.07, "asymmetry": 0.79, "Vzz_axis": "at 67° to its shortest bond (to S)", "isotope": "63Cu", "quadrupole_coupling_size_MHz": 5.67, "highest_NQR_line_MHz": 3.11}, "S": {"Vzz_1e21_V_per_m2": 19.8, "asymmetry": 0.2, "isotope": "33S", "quadrupole_coupling_size_MHz": 33.2, "highest_NQR_line_MHz": 16.7}, "Cl": {"Vzz_1e21_V_per_m2": 7.26, "asymmetry": 0.23, "isotope": "35Cl", "quadrupole_coupling_size_MHz": 14.3, "highest_NQR_line_MHz": 7.23}}}, "ground_state": {"method": "r²SCAN", "program": "dft", "energy_above_hull_meV_per_atom": 29, "magnetic_order": "antiferromagnetic", "kind_of_order_is_decided_in_this_method": false}, "notes_on_the_results": {"notes": ["At Cu1, a coarser mesh of k-points changes the gradient by 6%.", "By Löwdin's projections, Cu1's d orbitals hold 9.72 electrons, and dxy + dx²−y² − (dxz + dyz)/2 − dz² is +0.15, with z along the axis of Vzz; Cu2's d orbitals hold 9.74 electrons, and dxy + dx²−y² − (dxz + dyz)/2 − dz² is −0.04, with z along the axis of Vzz. These counts move charge from anions to cations, so they compare only between sites with like neighbours, and to about 0.03 electron. A positive imbalance makes Vzz more positive, but uneven p orbitals, which aren't counted, often outweigh it.", "At S and Cl, a coarser mesh of k-points may change the gradient by up to a quarter, or by 0.04 × 10²¹ V/m² where it is small.", "The remaining notes are on the crystal's structure and ground state.", "The magnetic order is undecided, since the lowest states are too close to rank with confidence. Only some starts reach its moments, and DFT often gives such a metal moments that the real one lacks, so this one's may not be real."]}, "run_times": {"this_property": ["r²SCAN single point with electric field gradients, 2 runs (14 atoms, spin-polarised): 34 s (350 k-points) and 74 s (720 k-points) on 16 vCPUs (Intel Xeon).", "r²SCAN single point (14 atoms, 336 k-points, spin-polarised): 53 s on 16 vCPUs (Intel Xeon).", "Together these used 43 vCPU-minutes."]}}